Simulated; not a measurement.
{"formula": "Ca6Ag2Ga", "space_group": "Fmmm", "property": "electric field gradients and quadrupole couplings", "method": {"name": "r²SCAN", "program": "dft", "known_error": "In our tests on 74 crystals, 83 quadrupole couplings of various elements lay typically 10% from the measured ones, and within 25% four times in five, though small ones can be far off."}, "notes": ["The gradients are for atoms at rest. Vzz is the tensor's principal value of largest size. A coupling is the size of eQVzz/h, for the isotope's tabulated quadrupole moment Q (Stone, IAEA, INDC(NDS)-0833, 2021). A site's number counts its element's sites in the structure's order."], "caution": "Some of these results are doubtful; see the notes after them.", "structure": {"cell": {"a": 5.259, "b": 13.308, "c": 15.756}, "sites": [["Ca", "8h", 0, 0.3668, 0], ["Ca", "16m", 0, 0.1335, 0.1658], ["Ag", "8i", 0, 0, 0.3351], ["Ga", "4a", 0, 0, 0]], "relaxed_in": "r²SCAN", "starting_structure": "a calculated one from the Alexandria database"}, "values": {"sites": {"Ca1": {"Vzz_1e21_V_per_m2": -0.68, "asymmetry": 0.11, "isotope": "43Ca", "quadrupole_coupling_size_MHz": 0.67, "highest_NQR_line_MHz": 0.143}, "Ca2": {"Vzz_1e21_V_per_m2": -0.49, "asymmetry": 0.44, "isotope": "43Ca", "quadrupole_coupling_size_MHz": 0.48, "highest_NQR_line_MHz": 0.101}, "Ag": {"Vzz_1e21_V_per_m2": -1.14, "asymmetry": 0.41}, "Ga": {"Vzz_1e21_V_per_m2": 0.47, "asymmetry": 0.67, "Vzz_axis": "along b", "isotope": "69Ga", "quadrupole_coupling_size_MHz": 1.96, "highest_NQR_line_MHz": 1.05}}}, "ground_state": {"method": "r²SCAN", "program": "dft", "energy_above_hull_meV_per_atom": 38, "magnetic_order": "none"}, "notes_on_the_results": {"notes": ["By Löwdin's projections, Ga's p orbital along the axis of Vzz holds 1.01 electrons, and the two across it 0.98 each on average. These counts move charge from anions to cations, so they compare only between sites with like neighbours, and to about 0.03 electron. In our tests an imbalance of under 0.2 electron followed the gradient poorly.", "At Ca1, Ca2 and Ag, a coarser mesh of k-points may change the gradient by up to a quarter, or by 0.04 × 10²¹ V/m² where it is small."]}, "run_times": {"this_property": ["r²SCAN single point with electric field gradients, 2 runs (9 atoms): 15 s (768 k-points) and 26 s (1,536 k-points) on 16 vCPUs (AMD EPYC).", "r²SCAN single point (9 atoms, 320 k-points): 38 s on 4 vCPUs (AMD EPYC).", "Together these used 13 vCPU-minutes."]}}